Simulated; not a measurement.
{"formula": "Sr2ZnSnO5", "space_group": "Cmc2_1", "property": "effective masses", "method": {"name": "r²SCAN without spin–orbit coupling or phonons, as the bare bands' conductivity masses, averaged over each edge's carriers at 300 K", "program": "The DFT code and BoltzTraP2 26.3.1", "known_error": "In our tests against HSE06 with spin–orbit coupling, r²SCAN's mean masses were 8% off for the electrons of 12 semiconductors and 13% off for the holes of nine, which were mostly too light."}, "notes": ["A carrier's mass is the harmonic mean over directions.", "The distance to the next band is the least at one k-point, among the states within 0.1 eV of the edge.", "Coordinates of k are in the reciprocal axes of the conventional cell.", "The remaining notes are on the crystal's structure and ground state.", "The gap of an oxide of Zn, Cd, In or tetravalent Sn in r²SCAN is often half the real one."], "structure": {"cell": {"a": 3.305, "b": 14.142, "c": 10.568}, "sites": [["Sr", "4a", 0, 0.1007, 0], ["Sr", "4a", 0, 0.1309, 0.3769], ["Zn", "4a", 0, 0.4608, 0.2296], ["Sn", "4a", 0, 0.2143, 0.6637], ["O", "4a", 0, 0.067, 0.6385], ["O", "4a", 0, 0.28, 0.033], ["O", "4a", 0, 0.3055, 0.2901], ["O", "4a", 0, 0.357, 0.6814], ["O", "4a", 0, 0.4971, 0.8982]], "relaxed_in": "r²SCAN", "starting_structure": "a calculated one from the Alexandria database"}, "values": {"electron_mass_mₑ": 0.34, "electron_masses_by_direction_mₑ": {"along a": 0.29, "along b": 0.35, "along c": 0.39}, "electron_density_of_states_mass_mₑ": 0.33, "effective_density_of_conduction_states_at_300_K_per_cm3": 4.8e+18, "conduction_bottom_at": "Γ", "distance_to_the_next_conduction_band_eV": 1.19, "hole_mass_mₑ": 3.0, "hole_masses_by_direction_mₑ": {"along a": 1.5, "along c": 3.2, "along b": 42}, "hole_density_of_states_mass_mₑ": 4.9, "effective_density_of_valence_states_at_300_K_per_cm3": 2.7e+20, "valence_top_at": "zone-boundary point k = (0, 1, 0)", "distance_to_the_next_valence_band_eV": 0.03}, "ground_state": {"method": "r²SCAN", "program": "dft", "energy_above_hull_meV_per_atom": 67, "magnetic_order": "none"}, "notes_on_the_results": {"notes": ["The valence band comes within 0.02 eV of its top at Γ too."]}, "run_times": {"this_property": ["r²SCAN single point with band energies, 6 runs (18 atoms, 81 k-points): from 13 s (bands at 54 k-points) to 32 s (bands at 320 k-points) on 16 vCPUs (AMD EPYC), summing to 2.2 min.", "r²SCAN single point with band energies (18 atoms, 81 k-points, bands at 1 k-point): 24 s on 4 vCPUs (AMD EPYC).", "BoltzTraP2, band interpolation and Boltzmann transport (18 atoms, 6 bands, 445 irreducible k-points): 21 s on 4 vCPUs (AMD EPYC).", "Together these used 38 vCPU-minutes."]}}